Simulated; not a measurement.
{"material": "amorphous SiO₂/largely crystalline HfO₂ with an oxide layer of Pm", "family": "dipole layers between amorphous silica and largely crystalline hafnia", "design": {"dopant": "Pm", "codopant": null, "share": 50}, "added_cations_1e14_per_cm2": {"Pm": 7.26}, "method": "Learned potentials made this structure. NEP89 quenched the two films, and PET-MAD relaxed them, and then, with every mass set to 25 u, melted the middle of the stack at 5000 K, held it at 3200 K for 4.5 ps, cooled it to 1400 K in 9 ps and then to 100 K, and relaxed it. r²SCAN in our DFT code at 500 eV (PAW, Γ point, dipole correction) then relaxed it for up to 12 steps, towards 0.12 eV/Å. Atoms tagged 0 stayed where the potentials put them, and those tagged 2 moved as one body. The undoped stacks' and crystalline oxides' values were calculated beforehand in our DFT code, with the same PAW files. A threshold shift is the vacuum step of a blank, which is the same stack with a layer of HfO₂, less this stack's. The learned potential is poor for open 4f shells, so it melted La in place of Pm, and only the DFT relaxation tells the two apart. There Pm is trivalent, with its 4f electrons held in the core, so their levels are left out of the gap.", "check_against_measurements": "This method missed its check: for six elements, differences between mean shifts were 0.32 V off, where 0.25 was allowed and predicting no change gives 0.44. That supports a large change's direction, and not its size. The other quantities are unchecked. No measured shift was compared for Pm.", "limits": "There is no silicon channel, gate metal or fixed charge, and the layer was put at the interface by hand. The potentials have no explicit long-range electrostatics. PET-MAD's energies favour large dipoles more than r²SCAN's do, so it probably exaggerates differences between layers. The slab's free faces can set its gap. The melt's height is fixed by an assumed volume for each oxide, which the added thickness mostly repeats.", "note": "This is one small glass. Its step scatters from glass to glass by 0.6 to 1.2 V, depending on the layer, so only the mean of many is a prediction. A state's shares are as our DFT code divides it among the atoms, and another division would give other shares.", "caution": "Some of these results are doubtful; see the notes after them.", "zero_of_the_shifts": "The blank only adds HfO₂ to HfO₂, which should shift nothing, yet its vacuum step lies 0.26 ± 0.05 V from that of the stack with no layer, for an unknown cause. So the zero of these shifts is unsure by about that much, and those from the blank were mostly more negative than the measured ones.", "threshold_shift_of_all_cells_V": {"mean": -0.532, "standard_error": 0.08, "cells": 127, "mean_from_the_stack_with_no_layer": -0.267}, "r2SCAN": {"vacuum_step_hafnia_less_silica_eV": -1.849, "slab_gap_eV": 3.733, "highest_filled_state_shares": {"O": 0.95, "Si": 0.02, "Hf": 0.01, "Pm": 0.03}, "lowest_empty_state_shares": {"O": 0.4, "Si": 0.0, "Hf": 0.6, "Pm": 0.0}, "threshold_shift_V": -0.078, "largest_force_left_eV_per_angstrom": 0.087, "dopants": {"Pm": {"effective_coordination_number": 5.51, "oxygen_bond_angstrom": 2.359, "share_of_its_oxygens_on_Si": 0.45, "share_of_its_oxygens_on_Hf": 0.52}}, "Si_O_Si_bridges": 42, "oxygens_on_one_Si": 12, "O_O_bonds": 0}, "structure_from_the_learned_potentials": {"cell_angstrom": [10.5, 10.5, 29.0], "elements": "O O O O Si O O Si Si Si O O Si O O O O Si Si O O O O O Si Si O Si O O O O O Si Si Si O Si Si Si Si O O O O O O Si O O O O O O O O O O Si Si Si O O Si O O Si O O O Si O O O O O Hf O O Hf O O O O Hf O O O O O O O Hf O Hf O Hf O O Hf O O Hf Hf Hf Hf O Hf Hf O O Hf O O Hf O O O O O O Hf Hf O Hf O O O O O Hf Hf Hf O O Hf O Hf O O Hf O O O Pm O Pm Pm O O O Pm O Pm Pm O Pm O O O O O Pm O", "tags": "10110100000110001001000101100101011111111000110110010101111011101001000121111222212212211111221112221112111221121212212121112112121222221221122211111111111111111111", "positions_angstrom": [[1.747, 8.009, 9.597], [8.428, 9.501, 7.231], [1.142, 2.542, 9.499], [1.559, 1.543, 12.132], [6.46, 1.243, 5.754], [8.652, 5.262, 13.156], [7.334, 5.438, 5.471], [0.918, 10.482, 6.268], [5.293, 10.36, 7.999], [8.407, 6.592, 5.93], [3.147, 2.494, 5.837], [5.878, 6.91, 11.755], [9.077, 8.217, 10.253], [2.041, 4.934, 5.807], [6.105, 4.55, 7.721], [6.341, 0.931, 7.347], [5.283, 0.063, 9.591], [0.314, 2.493, 8.081], [7.405, 8.448, 7.926], [1.657, 0.102, 9.892], [0.814, 1.424, 6.991], [8.409, 8.034, 5.099], [5.873, 8.886, 7.538], [4.891, 5.234, 9.921], [0.693, 5.272, 6.675], [4.869, 0.902, 13.092], [4.767, 8.218, 13.888], [3.574, 0.929, 5.882], [9.287, 2.164, 8.474], [5.181, 2.664, 9.325], [3.861, 0.274, 7.358], [1.927, 6.795, 13.042], [2.281, 0.068, 5.37], [1.009, 9.354, 9.093], [2.212, 5.436, 12.196], [7.998, 4.029, 12.329], [6.426, 4.312, 11.872], [1.0, 6.558, 9.511], [8.75, 2.218, 10.056], [6.012, 7.343, 13.332], [1.797, 0.427, 13.342], [7.872, 6.982, 7.422], [10.147, 10.115, 5.32], [5.003, 0.852, 5.084], [7.326, 1.471, 10.378], [9.931, 6.819, 9.968], [0.218, 3.897, 7.34], [5.675, 1.485, 10.284], [3.404, 0.142, 13.272], [9.927, 5.966, 5.904], [1.153, 6.205, 7.903], [3.842, 5.204, 12.246], [7.592, 0.254, 5.094], [1.54, 4.287, 13.13], [3.555, 4.084, 7.848], [8.714, 3.641, 10.839], [0.642, 0.746, 20.118], [7.363, 7.974, 14.013], [0.974, 1.369, 10.641], [6.264, 4.364, 6.089], [5.288, 5.404, 11.494], [9.971, 9.364, 9.548], [1.67, 5.572, 10.627], [4.898, 4.13, 8.761], [9.836, 1.276, 10.886], [6.743, 2.852, 5.64], [3.355, 4.049, 6.222], [1.599, 1.067, 14.89], [0.94, 9.397, 7.472], [4.732, 4.597, 5.534], [8.635, 9.6, 5.621], [7.629, 8.356, 9.523], [4.555, 9.56, 22.1], [3.588, 6.054, 18.358], [5.705, 2.35, 17.937], [0.671, 10.186, 17.754], [9.537, 4.25, 18.165], [7.324, 0.814, 23.86], [2.026, 9.559, 21.894], [0.784, 2.561, 23.482], [7.323, 7.816, 23.872], [3.004, 4.384, 16.203], [7.323, 4.309, 23.866], [4.88, 4.315, 23.909], [1.944, 2.442, 19.78], [4.88, 7.809, 23.911], [4.559, 2.563, 22.095], [5.905, 4.449, 19.477], [3.184, 2.427, 18.212], [8.482, 4.279, 20.173], [8.333, 2.444, 18.182], [5.88, 4.538, 16.498], [6.029, 2.561, 23.489], [9.802, 9.56, 22.103], [4.429, 4.149, 17.713], [5.803, 5.92, 14.133], [6.948, 2.627, 19.688], [4.882, 0.813, 23.911], [7.275, 6.069, 21.911], [6.027, 9.56, 23.492], [0.551, 5.509, 18.564], [3.219, 0.799, 20.211], [2.233, 10.151, 16.377], [0.778, 6.061, 23.485], [9.7, 0.913, 18.684], [1.799, 9.572, 19.829], [7.839, 0.466, 15.199], [3.441, 7.811, 22.38], [6.023, 6.062, 23.492], [0.814, 7.889, 19.607], [5.779, 9.641, 18.19], [8.688, 7.813, 22.393], [5.957, 0.861, 20.007], [7.273, 9.562, 21.907], [7.244, 6.033, 19.805], [4.558, 6.063, 22.092], [10.136, 4.315, 23.913], [0.393, 2.702, 18.487], [2.077, 7.814, 23.858], [8.421, 7.813, 20.224], [9.804, 6.064, 22.099], [2.06, 6.155, 19.739], [7.169, 9.553, 19.747], [5.984, 7.621, 19.694], [3.444, 4.312, 22.377], [6.114, 10.364, 13.002], [2.77, 4.273, 20.225], [2.03, 2.564, 21.894], [3.245, 7.862, 20.262], [2.077, 4.308, 23.851], [4.511, 7.928, 18.404], [3.446, 0.811, 22.377], [8.692, 4.313, 22.392], [10.137, 0.812, 23.912], [9.806, 2.565, 22.099], [0.782, 9.559, 23.484], [8.248, 5.942, 18.035], [8.694, 0.812, 22.389], [2.077, 0.809, 23.848], [3.127, 9.51, 18.299], [4.524, 0.795, 18.488], [2.027, 6.068, 21.898], [10.135, 7.809, 23.916], [7.279, 2.567, 21.905], [10.273, 7.536, 13.463], [2.184, 8.358, 15.8], [9.859, 7.845, 17.803], [7.715, 5.895, 15.429], [8.452, 0.822, 20.279], [4.099, 0.342, 16.468], [8.023, 2.682, 13.274], [3.612, 6.539, 15.019], [0.645, 9.808, 13.242], [8.364, 0.223, 12.956], [5.949, 9.575, 15.495], [4.877, 1.679, 11.655], [6.976, 2.538, 15.56], [5.174, 1.833, 14.37], [8.932, 8.545, 11.805], [9.611, 7.263, 15.635], [8.516, 9.778, 18.242], [5.171, 7.54, 16.6], [1.222, 3.474, 15.184], [9.515, 4.085, 16.193]]}, "structure_after_r2SCAN": {"cell_angstrom": [10.5, 10.5, 29.0], "elements": "O O O O Si O O Si Si Si O O Si O O O O Si Si O O O O O Si Si O Si O O O O O Si Si Si O Si Si Si Si O O O O O O Si O O O O O O O O O O Si Si Si O O Si O O Si O O O Si O O O O O Hf O O Hf O O O O Hf O O O O O O O Hf O Hf O Hf O O Hf O O Hf Hf Hf Hf O Hf Hf O O Hf O O Hf O O O O O O Hf Hf O Hf O O O O O Hf Hf Hf O O Hf O Hf O O Hf O O O Pm O Pm Pm O O O Pm O Pm Pm O Pm O O O O O Pm O", "tags": "10110100000110001001000101100101011111111000110110010101111011101001000121111222212212211111221112221112111221121212212121112112121222221221122211111111111111111111", "positions_angstrom": [[1.756, 7.993, 9.604], [8.428, 9.501, 7.231], [1.149, 2.551, 9.483], [1.615, 1.548, 12.038], [6.46, 1.243, 5.754], [8.608, 5.171, 13.062], [7.334, 5.438, 5.471], [0.918, 10.482, 6.268], [5.293, 10.36, 7.999], [8.407, 6.592, 5.93], [3.147, 2.494, 5.837], [5.919, 6.895, 11.522], [9.107, 8.197, 10.242], [2.041, 4.934, 5.807], [6.105, 4.55, 7.721], [6.341, 0.931, 7.347], [5.278, 0.067, 9.592], [0.314, 2.493, 8.081], [7.405, 8.448, 7.926], [1.677, 0.094, 9.85], [0.814, 1.424, 6.991], [8.409, 8.034, 5.099], [5.873, 8.886, 7.538], [4.814, 5.216, 9.91], [0.693, 5.272, 6.675], [4.957, 0.897, 13.023], [4.761, 8.192, 13.622], [3.574, 0.929, 5.882], [9.287, 2.164, 8.474], [5.22, 2.659, 9.287], [3.861, 0.274, 7.358], [1.862, 6.622, 12.942], [2.281, 0.068, 5.37], [1.023, 9.334, 9.081], [2.188, 5.298, 12.061], [7.989, 3.959, 12.204], [6.432, 4.24, 11.726], [1.011, 6.545, 9.489], [8.759, 2.188, 10.028], [6.023, 7.338, 13.089], [1.887, 0.455, 13.216], [7.872, 6.982, 7.422], [10.147, 10.115, 5.32], [5.003, 0.852, 5.084], [7.349, 1.423, 10.365], [9.95, 6.798, 9.973], [0.218, 3.897, 7.34], [5.695, 1.492, 10.26], [3.479, 0.166, 13.177], [9.927, 5.966, 5.904], [1.153, 6.205, 7.903], [3.837, 5.193, 12.219], [7.592, 0.254, 5.094], [1.53, 4.097, 12.904], [3.555, 4.084, 7.848], [8.738, 3.634, 10.742], [0.681, 0.529, 19.641], [7.351, 7.926, 13.838], [0.983, 1.358, 10.581], [6.264, 4.364, 6.089], [5.303, 5.372, 11.454], [9.986, 9.351, 9.533], [1.694, 5.482, 10.507], [4.898, 4.13, 8.761], [9.85, 1.25, 10.867], [6.743, 2.852, 5.64], [3.355, 4.049, 6.222], [1.633, 1.09, 14.744], [0.94, 9.397, 7.472], [4.732, 4.597, 5.534], [8.635, 9.6, 5.621], [7.654, 8.356, 9.526], [4.593, 9.316, 21.606], [3.699, 5.811, 17.899], [5.791, 2.103, 17.45], [0.711, 9.862, 17.359], [9.581, 4.044, 17.727], [7.362, 0.57, 23.366], [2.064, 9.315, 21.4], [0.822, 2.317, 22.988], [7.361, 7.572, 23.377], [3.156, 4.289, 15.722], [7.361, 4.065, 23.372], [4.918, 4.071, 23.414], [2.005, 2.215, 19.272], [4.918, 7.565, 23.417], [4.597, 2.319, 21.601], [5.954, 4.193, 19.021], [3.258, 2.232, 17.722], [8.529, 4.034, 19.693], [8.392, 2.206, 17.689], [6.114, 4.34, 16.095], [6.067, 2.317, 22.995], [9.84, 9.316, 21.609], [4.56, 3.934, 17.164], [5.803, 5.867, 13.79], [7.003, 2.362, 19.207], [4.92, 0.569, 23.417], [7.313, 5.825, 21.417], [6.065, 9.316, 22.998], [0.617, 5.281, 18.074], [3.257, 0.565, 19.71], [2.251, 9.862, 15.962], [0.816, 5.817, 22.991], [9.762, 0.663, 18.2], [1.828, 9.332, 19.341], [7.998, 0.268, 14.936], [3.479, 7.567, 21.886], [6.061, 5.818, 22.998], [0.887, 7.621, 19.208], [5.84, 9.43, 17.715], [8.726, 7.569, 21.899], [5.99, 0.62, 19.537], [7.311, 9.318, 21.413], [7.247, 5.776, 19.33], [4.596, 5.819, 21.598], [10.174, 4.071, 23.419], [0.449, 2.474, 17.98], [2.115, 7.57, 23.364], [8.479, 7.561, 19.746], [9.842, 5.82, 21.605], [2.15, 5.912, 19.242], [7.207, 9.316, 19.264], [6.045, 7.398, 19.215], [3.482, 4.068, 21.883], [6.141, 10.302, 12.807], [2.811, 4.033, 19.759], [2.068, 2.32, 21.4], [3.313, 7.622, 19.78], [2.115, 4.064, 23.357], [4.578, 7.704, 17.921], [3.484, 0.567, 21.883], [8.73, 4.069, 21.898], [10.175, 0.568, 23.417], [9.844, 2.321, 21.605], [0.82, 9.315, 22.99], [8.296, 5.738, 17.603], [8.732, 0.568, 21.895], [2.115, 0.565, 23.354], [3.166, 9.254, 17.832], [4.563, 0.581, 17.993], [2.066, 5.824, 21.404], [10.173, 7.565, 23.421], [7.317, 2.323, 21.411], [10.443, 7.645, 13.43], [2.166, 8.066, 15.4], [9.84, 7.577, 17.56], [7.706, 5.854, 15.099], [8.492, 0.615, 19.785], [4.114, 0.034, 16.03], [8.048, 2.563, 13.077], [3.665, 6.403, 14.607], [0.825, 9.754, 13.183], [8.327, 0.162, 12.722], [6.047, 9.455, 15.173], [4.922, 1.746, 11.637], [7.295, 2.373, 15.332], [5.369, 1.712, 14.338], [9.03, 8.544, 11.8], [9.625, 7.133, 15.41], [8.576, 9.51, 17.815], [5.303, 7.312, 16.17], [1.262, 3.378, 14.936], [9.509, 3.869, 15.77]]}, "notes_on_the_results": {"known_limit": "Where our DFT code holds a lanthanide's 4f shell in the core, it uses pslibrary's PAW files with an added f projector. That projector was set by agreement with VASP, so a repeat in VASP isn't wholly independent. "}, "run_times": ["melt and quench of 2 cells with the learned potential PET-MAD, 64 runs (164 atoms): 2,072 to 5,028 s each on 4 vCPUs (AMD EPYC, Intel Xeon).", "r²SCAN relaxation in our DFT code, 128 runs (164 atoms): 156 to 1,005 s each on 16 vCPUs (AMD EPYC, Intel Xeon).", "HSE06 single point in our DFT code, 4 runs (164 atoms): 430 to 716 s each on 16 vCPUs (AMD EPYC, Intel Xeon)."]}